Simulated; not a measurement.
{"property": "capture of carriers at a defect's level", "host": "monoclinic HfO₂", "formula": "HfO2", "space_group": "P2_1/c", "defect": "Ca on a site of Hf", "symbol": "Ca_Hf", "level": "(-1/-2)", "series": ["Capture at the levels of Ca_Hf in monoclinic HfO₂", "Capture at the (-1/-2) level of Ca_Hf in monoclinic HfO₂, alone and with a neighbouring defect", "Capture at the (-1/-2) level of defects on a site of Hf in monoclinic HfO₂", "Capture at the (-1/-2) level of Ca on a cation's site, in several hosts"], "method": "Every value is calculated by DFT, and not measured, in our plane-wave PAW DFT code. Each is under its method's name: the screened hybrid HSE06; DD-r²SCAN, which is r²SCAN with a share of 1/ε∞ = 0.22 of unscreened exact exchange; the middle-range hybrid HISS; or plain r²SCAN, whose gap is too narrow. The cell has 144 sites, on r²SCAN's lattice, with one mean-value k-point and smooth cutoffs centred on 510 eV (HSE06 and HISS) and 540 eV (DD-r²SCAN and r²SCAN). Each charge's start came from a search of many sites, shapes and spins in r²SCAN and HSE06, on an earlier build. HSE06 relaxed those starts. To find two states that a downhill path joins, one charge's structure is then given the other charge and relaxed. Each method relaxed both states at those spins, and followed each along the line through the minima, with closed shells kept unpolarised. Lower electronic states were searched for at both minima's structures, and not at the other points. The points take a looser SCF tolerance than the default, which moved a test's energy by under 0.2 meV. Where the carrier leaves its orbital on the defect, the difference of the two curves is extended as a straight line. Levels have Kumagai and Oba's correction (Phys. Rev. B 89, 195205), and count from that method's own band edges. The ions beyond the cell are added, as a second vibration that a point charge displaces, to the relaxation energies, Huang–Rhys factors, light, barriers and cross-sections. Cross-sections follow Alkauskas, Yan and Van de Walle (Phys. Rev. B 90, 075202), on each method's anharmonic curves. All take HSE06's electron–phonon coupling with the bands within 26 meV of the edge, uncorrected for the cell's charge, and a point charge's Sommerfeld factor at HSE06's harmonic mean mass. That analysis is by our own code. There is no spin–orbit coupling, dispersion term, vibrational entropy or narrowing of the gap by vibrations.", "lab_check": {"result": "This kind missed most of the marks that were set before it was compared with measurements. Only its levels passed. The figures are HSE06's, mostly for Si, Ge and GaN, and no gate oxide or silicon nitride was checked.", "levels": "Passed in HSE06 and DD-r²SCAN, and missed in the other two. 55 of 57 were found, and missed by 0.13 eV on average (10% of the gap), and by up to 0.67. DD-r²SCAN's missed by 0.13, HISS's by 0.18 and r²SCAN's by 0.28. Differences within a host missed by 0.14 eV, which is 90% of their mean size, though those over 0.2 eV had the right sign in 93% of pairs. The only three in oxides (Ga₂O₃ and ZnO) were all about 0.4 eV too shallow (34 to 71% of their depth). HSE06's gaps of GaN and AlN are 8% too narrow, and the other hybrids' 5 to 16% too wide. Oxides' gaps may be further off.", "relaxation_energies": "Missed. 20 were too large by 0.17 eV on average (53% of the measured mean), as an offset and not a factor, and the other hybrids' were larger still. In GaN about 0.07 eV of that comes from how the measured ones are defined. Changes within a host were good to 28%, and those over 0.1 eV had the right sign in 96% of pairs. Ten phonon energies were 37% too low, largely as they leave out the ions beyond the cell.", "light": "Missed. All 16 energies were too low, by 0.45 eV on average (17%; DD-r²SCAN's missed by 12% and HISS's by 11%) and by up to 1.3 in ZnO, though changes over 0.2 eV within a host all had the right sign. Ten widths in GaN were within 11% on average, but their order was unreliable.", "cross_sections": "Missed badly. 30 of 44 got a value. The 16 that release under three times their relaxation energy were off by a median factor of 10, and by up to 10⁵. The other 14 were off by a median factor of about 6,000, and by up to 10¹⁰ or more, nearly all too low, as were all 7 at attractive centres.", "barriers": "Missed. The cross-sections' own had a value for only 11, which missed by 0.02 eV on average, or as much as their size. Of the 16 classical barriers on the curves, 8 were under 0.1 eV, and the rest were 0.12 to 2.3 eV. So a high barrier or a small cross-section here doesn't show that the real capture is slow."}, "known_error": "A random sample, of 69 levels of 25 defects, was repeated in HSE06 in a cell about twice as large, at one k-point. In gaps over 2 eV the levels moved by 0.3% of the gap on average, the relaxation energies by 1.5% of their mean and the barriers by 5% of theirs. In narrower gaps those were 1.3%, 7% and 27%, the last mostly in a few cases. Cross-sections typically moved under twofold, but at worst by over 10⁵ (in Ge). By the later, fuller set of those repeats, about one in nine distances between the minima, and one in seven Huang–Rhys factors, moved by 10% or more. Searching 26 crossings in all coordinates changed their barriers by about 20% of their mean, and lowered 5 by over 0.1 eV. In a small cell, VASP's HSE06 repeated 172 sums of the two relaxation energies to 0.3% of their mean in the wider gaps, and to 0.5% in the narrower. In one more it ended in another electronic state, and was 55% higher. A barrier that rests on an extended curve is rough. Searching 61 defects again, with three times the random moves, found a lower state at 7 of their 183 stable charges (4%).", "definitions": "Q is the mass-weighted distance along the straight line from the higher charge's minimum (x = 0) to the lower's (x = 1). A charge's relaxation energy is its energy at the other's structure above its own minimum. Its phonon energy is from the cell's curvature along Q about that minimum, and its Huang–Rhys factor counts the phonons in its relaxation. A barrier on the curves is the least classical energy at which the two states meet, with the carrier at its band's edge. Tunnelling or a crossing off the line can make a real activation energy far lower, and a repulsive centre's field adds to it. Marcus's is (released − λ)²/4λ, for the mean relaxation energy λ, where the two are within twofold. A capture is inverted if it releases more than the final charge's relaxation energy. Light's energies are vertical ones, between the level and that band's edge. They're given where they lie in the gap and both charges keep the carrier on the defect, and don't show that it glows. A width is at half height, for a Gaussian. It takes one vibration along the line for all those in the cell, and so is narrower than they would give wherever soft and stiff ones both take part. A cross-section is for direct capture by many phonons alone, into one final structure, and is the coefficient over √(3kT/m), with the density-of-states mass. It leaves out capture through excited or hydrogen-like states, other vibrations, Auger capture and light, so a real one can be far larger. The carrier is taken to be in its band, though many oxides trap holes by themselves. A host's atom between the sites, with an empty site beside it, has sometimes just swung aside by about 1 Å, with its bonds whole. A small v is a vacancy.", "notes_with_values_in_HSE06_unless_they_name_another_method": ["In this host HSE06 traps a hole with no defect, about 0.11 eV from its band's edge. So a defect binds one only by as much as its level is deeper than that.", "Some of these results are doubtful; see the notes after them."], "band_gap_eV": {"HSE06": 5.72, "DD-r²SCAN": 6.58, "HISS": 6.58, "r²SCAN": 4.59}, "level_above_valence_band_eV": {"HSE06": 0.91, "DD-r²SCAN": 1.41, "HISS": 1.48, "r²SCAN": 0.28}, "distance_between_the_minima_u½Å": {"HSE06": 3.08, "DD-r²SCAN": 3.17, "HISS": 3.22, "r²SCAN": 0.94}, "longest_move_of_an_atom_Å": {"HSE06": 0.17, "DD-r²SCAN": 0.17, "HISS": 0.17, "r²SCAN": 0.04}, "part_of_each_relaxation_energy_from_ions_beyond_the_cell_eV": 0.28, "states": [{"charge": -1, "net_spin_μB": 1, "structure_in_HSE06": "One Ca lies on a 7-fold site of Hf, with 7 O at 2.19 to 2.40 Å.", "relaxation_is_a_rough_one_from_an_extended_curve_in": "HSE06, DD-r²SCAN, HISS and r²SCAN", "relaxation_energy_eV": {"HSE06": 0.96, "DD-r²SCAN": 1.22, "HISS": 1.41, "r²SCAN": 0.34}, "phonon_energy_meV": {"HSE06": 28, "DD-r²SCAN": 29, "HISS": 30, "r²SCAN": 21}, "Huang_Rhys_factor": {"HSE06": 28.0, "DD-r²SCAN": 36.0, "HISS": 41.0, "r²SCAN": 6.2}}, {"charge": -2, "net_spin_μB": 0, "structure_in_HSE06": "One Ca lies on a 7-fold site of Hf, with 7 O at 2.19 to 2.40 Å.", "relaxation_energy_eV": {"HSE06": 1.32, "DD-r²SCAN": 1.4, "HISS": 1.48, "r²SCAN": 0.39}, "phonon_energy_meV": {"HSE06": 32, "DD-r²SCAN": 32, "HISS": 33, "r²SCAN": 31}, "Huang_Rhys_factor": {"HSE06": 36.0, "DD-r²SCAN": 38.0, "HISS": 40.0, "r²SCAN": 6.7}}], "electron_capture": {"reaction": "Ca_Hf(-1) + e⁻ → Ca_Hf(-2)", "centre": "repulsive", "energy_released_eV": {"HSE06": 4.81, "DD-r²SCAN": 5.17, "HISS": 5.1, "r²SCAN": 4.31}, "barrier_rests_on_an_extended_curve_in": "r²SCAN", "barrier_on_the_curves_eV": {"DD-r²SCAN": "over 2.5", "HISS": "over 2.5", "r²SCAN": "over 2.5"}, "Marcus's_barrier_eV": {"HSE06": "over 2.5", "DD-r²SCAN": "over 2.5", "HISS": 2.3, "r²SCAN": "over 2.5"}, "emitted_light_eV": {"HSE06": 3.49, "DD-r²SCAN": 3.77, "HISS": 3.62, "r²SCAN": 3.92}, "its_width_at_0_K_eV": {"HSE06": 0.55, "DD-r²SCAN": 0.56, "HISS": 0.57, "r²SCAN": 0.4}, "doubts_on_the_cross_section": "In HSE06 the capture releases over three times its relaxation energy, where one vibration gives far too little, and other routes usually take over. The coupling along the line is very weak, as it is where symmetry forbids it, so other vibrations, or a band just past the edge, may carry the capture.", "direct_multiphonon_cross_section_at_300_K_cm²": {"HSE06": "under 1e-24", "DD-r²SCAN": "under 1e-24", "HISS": "under 1e-24", "r²SCAN": "under 1e-24"}, "in_HSE06": {"coupling_eV_per_u½Å": 0.0002, "coupling_taken_at": "Ca_Hf(-1)", "Sommerfeld_factor_at_300_K": 0.009}}, "hole_capture": {"reaction": "Ca_Hf(-2) + h⁺ → Ca_Hf(-1)", "centre": "attractive", "energy_released_eV": {"HSE06": 0.91, "DD-r²SCAN": 1.41, "HISS": 1.48, "r²SCAN": 0.28}, "barrier_rests_on_an_extended_curve_in": "HSE06, DD-r²SCAN, HISS and r²SCAN", "barrier_on_the_curves_eV": {"HSE06": 0.0, "DD-r²SCAN": 0.01, "HISS": 0.0, "r²SCAN": 0.0}, "Marcus's_barrier_eV": {"HSE06": 0.01, "DD-r²SCAN": 0.0, "HISS": 0.0, "r²SCAN": 0.0}, "absorbed_light_that_frees_the_carrier_eV": {"HSE06": 2.23, "DD-r²SCAN": 2.81, "HISS": 2.96, "r²SCAN": 0.67}, "doubts_on_the_cross_section": "A value over 1.4e-14 cm² passes what s-wave scattering allows at 300 K, so it only shows that the capture is very fast.", "direct_multiphonon_cross_section_at_300_K_cm²": {"HSE06": 4.1e-12, "DD-r²SCAN": 3.1e-12, "HISS": 3.5e-12, "r²SCAN": 5.3e-13}, "its_range_among_the_hybrids_in_decades": 0.1, "in_HSE06": {"coupling_eV_per_u½Å": 0.058, "coupling_taken_at": "Ca_Hf(-1)", "Sommerfeld_factor_at_300_K": 30.0, "coefficient_at_300_K_cm³_per_s": 2.7e-05, "cross_section_cm²": {"150 K": 9.2e-12, "450 K": 2.4e-12}, "its_activation_energy_near_300_K_eV": -0.03}}, "agreement_between_methods": {"the_level_lies": {"in the gap's lower half": "HSE06, DD-r²SCAN, HISS and r²SCAN"}, "the_lower_barrier_on_the_curves_is": {"the hole's": "HSE06, DD-r²SCAN, HISS and r²SCAN"}, "the_electron's_capture_is": {"inverted": "HSE06, DD-r²SCAN, HISS and r²SCAN"}, "the_hole's_capture_is": {"not inverted": "HSE06 and r²SCAN", "inverted": "DD-r²SCAN and HISS"}, "range_of_λ_among_the_hybrids_as_percent_of_its_mean": 24}, "atoms_in_HSE06": {"orbital_that_takes_the_carrier": "By Löwdin's projections at x = 0.5 and one k-point, which can make like atoms differ, it has 62% on O3 (mostly p), 9% on O10 (mostly p) and 6% on O9 (mostly p), and 5% on the half of the atoms that is furthest from the defect.", "bonds_and_near_distances_that_change_most_Å_from_-1_to_-2": ["Hf1–O3 2.203 → 2.039", "O3–Hf2 2.096 → 1.957", "O13–Hf2 2.174 → 2.288", "O14–Hf2 2.083 → 2.186", "Hf1–O12 2.089 → 2.171", "Hf1–O11 2.219 → 2.289"], "columns": "atom | place at x = 0, in Å from the defect's middle | move to x = 1, in Å | moments at x = 0 and 1, in μB | Bader charges likewise", "nearest_atoms": ["Ca1 | 0.00 0.00 0.00 | 0.05 -0.06 -0.03 | 0.01 0.00 | 1.59 1.59", "O1 | 1.96 0.95 0.26 | -0.02 0.07 0.05 | 0.02 0.00 | -1.35 -1.35", "O2 | -0.69 1.48 -1.54 | 0.01 -0.01 -0.01 | 0.00 0.00 | -1.40 -1.40", "O3 | 1.29 -1.72 -0.73 | -0.04 -0.03 -0.05 | 0.78 0.00 | -0.83 -1.35", "O4 | -1.15 1.55 1.23 | 0.01 -0.01 -0.01 | 0.00 0.00 | -1.40 -1.40", "O5 | 0.84 -0.80 1.99 | 0.00 0.02 0.03 | 0.01 0.00 | -1.34 -1.35", "O6 | -1.63 -1.29 1.05 | 0.00 -0.01 0.00 | 0.00 0.00 | -1.41 -1.41", "O7 | -1.10 -1.22 -1.75 | -0.05 0.00 0.00 | 0.00 0.00 | -1.41 -1.41", "Hf1 | 0.46 -2.30 -2.68 | 0.04 0.04 0.08 | 0.01 0.00 | 2.76 2.76", "O8 | 1.34 1.85 2.86 | 0.00 0.00 0.02 | 0.00 0.00 | -1.37 -1.37", "O9 | 1.65 -0.76 -3.28 | 0.02 0.01 -0.08 | 0.04 0.00 | -1.35 -1.37", "Hf2 | 3.09 -2.76 -0.46 | -0.15 0.06 -0.02 | 0.00 0.00 | 2.75 2.74", "O10 | 1.77 -4.13 0.26 | 0.04 -0.13 -0.01 | 0.07 0.00 | -1.33 -1.37", "O11 | -0.62 -1.23 -4.30 | -0.01 0.02 0.00 | 0.00 0.00 | -1.41 -1.41", "O12 | -0.16 -3.75 -4.06 | 0.01 0.01 0.01 | 0.00 0.00 | -1.41 -1.42", "O13 | 4.12 -3.77 1.17 | -0.01 0.01 0.01 | 0.00 0.00 | -1.41 -1.42", "O14 | 4.57 -3.85 -1.45 | -0.03 0.02 0.00 | 0.00 0.00 | -1.41 -1.42"]}, "curves_in_HSE06": {"columns": "x | Q in u½Å | the cell's energy in eV above its own minimum, of Ca_Hf(-1) | of Ca_Hf(-2). Brackets mark a point that the curve leaves out, as one charge's electrons are changing their state there or before it, and a dash one that wasn't obtained.", "points": ["-1.67 | -5.16 | 2.601 | 6.702", "-1.23 | -3.80 | 1.401 | 4.765", "-0.81 | -2.50 | 0.603 | 3.209", "-0.40 | -1.24 | 0.148 | 1.980", "0.00 | 0.00 | 0.000 | 1.035", "0.25 | 0.77 | 0.054 | 0.594", "0.50 | 1.54 | 0.208 | 0.270", "0.75 | 2.31 | 0.416 | 0.069", "1.00 | 3.08 | (0.548) | 0.000", "1.36 | 4.19 | (0.725) | 0.151", "1.71 | 5.27 | (1.174) | 0.616", "2.05 | 6.33 | (1.954) | 1.418", "2.40 | 7.40 | – | 2.621"]}, "host_crystal": {"primitive_cell_Å": ["5.1136 0.0000 -0.0068", "0.0000 5.1816 0.0000", "-0.8647 0.0000 5.2237"], "supercell_matrix": [[-1, 2, -1], [1, 2, 1], [2, -1, -1]], "nearest_image_Å": 12.4, "means_over_directions_in_r²SCAN": {"optical_permittivity": 4.55, "static_permittivity": 17.6, "mean_longitudinal_optical_phonon_meV": 83}, "masses_of_one_band_and_valley_in_HSE06": {"electron": {"density_of_states": 1.6, "harmonic_mean": 1.3}, "hole": {"density_of_states": 3.1, "harmonic_mean": 2.7}}}, "notes_on_the_results": {"notes_with_values_in_HSE06_unless_they_name_another_method": ["Ca_Hf(-1) is never the lowest charge (a negative U), by at least 0.33 eV: 0 and -2 are equal at 1.24 eV from the valence band's edge."]}, "run_times": ["HSE06 relaxation and search for lower electronic states in our DFT code, 3 runs (144 atoms): 27 to 41 s each on one H200.", "HSE06 in our DFT code: both charges' relaxations, the points of both curves, and the searches for lower electronic states (144 atoms): 248 s on one H200.", "HSE06 relaxation of the perfect supercell, and band edges in the primitive cell, in our DFT code (144 atoms): 19 s on one H200.", "HSE06 electron–phonon couplings with the band edges in our DFT code (144 atoms): 159 s on one H200.", "DD-r²SCAN in our DFT code: both charges' relaxations, the points of both curves, and the searches for lower electronic states (144 atoms): 299 s on one H200.", "DD-r²SCAN relaxation of the perfect supercell, and band edges in the primitive cell, in our DFT code (144 atoms): 17 s on one H200.", "HISS in our DFT code: both charges' relaxations, the points of both curves, and the searches for lower electronic states (144 atoms): 353 s on one H200.", "HISS relaxation of the perfect supercell, and band edges in the primitive cell, in our DFT code (144 atoms): 49 s on one H200.", "r²SCAN in our DFT code: both charges' relaxations, the points of both curves, and the searches for lower electronic states (144 atoms): 1,027 s on 32 vCPUs (AMD EPYC).", "r²SCAN relaxation of the perfect supercell, and band edges in the primitive cell, in our DFT code (144 atoms): 20 s on 32 vCPUs (AMD EPYC)."]}